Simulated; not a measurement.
{"formula": "Ca7NbSi4O17F", "space_group": "Pc", "property": "point defect", "of": {"defect": "O vacancy", "site": ["O", "2a", 0.6418, 0.271, 0.1788]}, "method": {"name": "DD-RSH-CAM supercell at one k-point, with the atoms held where r²SCAN left them after a search in PBEsol, and corrected for its size, with a higher spin's energy counted from its closed shell's by a second code", "program": "VASP 6.6.1, with our DFT code for the band gap and the permittivities, our DFT code for the energy of a higher spin against its closed shell, and pydefect 0.10.1 for the correction", "known_error": "Seven anion vacancies' levels were 0.2 eV from measured ones on average. None of those checks against measurement had a state whose energy was counted from its closed shell's by a second code, as one is here."}, "notes": ["VASP then ran DD-RSH-CAM on three of the defect's structures and on the perfect cell, with the atoms held. Those are the states that were stable in r²SCAN or might become so, and the hybrid hasn't tested any other charge. The valence-band top is the perfect cell's highest level, moved by r²SCAN's step from its k-point to the true top, and the gap of 7.9 eV is DD-RSH-CAM's by our DFT code. DD-RSH-CAM's share of exact exchange falls from 100% at short range to 34% at long range, which is the inverse of the crystal's electronic permittivity, and is half way between at 0.3 Å. Where a band edge is made of d levels whose shell isn't full, DD-RSH-CAM's gap can be far too wide: by 1 to 3 eV in the monoxides from MnO to NiO (Liu et al., 2020, J. Phys.: Condens. Matter 32, 015502). In our tests it is 0.7 eV too wide in TiO₂, whose shell is empty, and in LiCoO₂, whose cobalt has no moment, it is 6.5 eV where HSE06 gives 4.2.", "The remaining notes are on the crystal's structure and ground state.", "In a wide-gap oxide of Ti, V, Nb, Ta, Mo or W, the gap in r²SCAN is typically 0 to 15% below the measured edge of absorption, by our tests."], "caution": "Some of these results are doubtful; see the notes after them.", "values": {"host_band_gap_eV": 7.87, "stable_charges": [2, 1, 0], "further_charges_may_be_stable": true, "transition_levels": [{"charges": "+2/+1", "above_valence_band_eV": 4.57, "below_conduction_band_eV": 3.3}, {"charges": "+1/0", "above_valence_band_eV": 5.51, "below_conduction_band_eV": 2.36}]}, "structure": {"cell": {"a": 7.382, "b": 10.436, "c": 10.824, "beta": 109.7}, "sites": [["Ca", "2a", 0, 0.1197, 0], ["Ca", "2a", 0.1358, 0.3345, 0.7345], ["Ca", "2a", 0.2054, 0.1479, 0.3773], ["Ca", "2a", 0.3299, 0.3643, 0.152], ["Ca", "2a", 0.5132, 0.1294, 0.9783], ["Ca", "2a", 0.647, 0.3466, 0.7478], ["Ca", "2a", 0.7135, 0.1677, 0.3908], ["Nb", "2a", 0.8258, 0.3603, 0.1271], ["Si", "2a", 0.0321, 0.4321, 0.4495], ["Si", "2a", 0.3347, 0.0535, 0.6924], ["Si", "2a", 0.4492, 0.4458, 0.4323], ["Si", "2a", 0.8959, 0.0581, 0.7018], ["O", "2a", 0.0158, 0.2805, 0.4687], ["O", "2a", 0.0565, 0.2629, 0.1862], ["O", "2a", 0.1131, 0.0306, 0.6942], ["O", "2a", 0.2602, 0.4733, 0.4776], ["O", "2a", 0.3155, 0.002, 0.5481], ["O", "2a", 0.3912, 0.2021, 0.727], ["O", "2a", 0.4181, 0.4694, 0.8011], ["O", "2a", 0.4561, 0.0348, 0.3138], ["O", "2a", 0.4541, 0.2974, 0.3941], ["O", "2a", 0.6244, 0.4877, 0.5627], ["O", "2a", 0.6418, 0.271, 0.1788], ["O", "2a", 0.7518, 0.2797, 0.9635], ["O", "2a", 0.7622, 0.0058, 0.5608], ["O", "2a", 0.8745, 0.2091, 0.7253], ["O", "2a", 0.9067, 0.4871, 0.3052], ["O", "2a", 0.9031, 0.0236, 0.3302], ["O", "2a", 1.0053, 0.4953, 0.0756], ["F", "2a", 0.233, 0.2528, 0.9564]], "relaxed_in": "r²SCAN", "starting_structure": "a measured one from the Crystallography Open Database"}, "ground_state": {"method": "r²SCAN", "program": "our DFT code", "energy_above_hull_meV_per_atom": 0, "magnetic_order": "none"}, "notes_on_the_results": {"notes": ["Charges from +2 to 0 were calculated, in a supercell of 120 atoms whose images lie 10.9 Å apart. There, at one mean-value k-point, away from Γ, VASP relaxed seven defect structures with PBEsol, and then, with r²SCAN, the best at each charge that the defect held. A relaxation stops, often at its first step in the second functional, once it is predicted to gain under 4 meV more in the first or 8 meV in the second, and that gain is counted. One that runs out of steps may have up to 50 meV left. The size correction (after Kumagai and Oba) uses a static permittivity of 9.5 to 13.3 by axis. Of three sites it is on the one that is lowest at a charge of +2, by 1.50 and 1.58 eV in PBEsol. Its other charges were started only there, and on another site its levels may differ. Of the 17 sites that O has, only three were calculated.", "As the Fermi level rises through the gap, the defect's charge goes from +2 to +1, then 0. (+2/+1) lies 4.57 eV above the valence-band top and 3.30 eV below the conduction-band bottom. (+1/0) lies 5.51 eV above the valence-band top and 2.36 eV below the conduction-band bottom. No negative state was found to be stable in the gap.", "At a charge of +2, its nearest Nb (at first 1.88 Å away) moves about 0.3 Å outwards. At a charge of +1, with one unpaired electron and 84% of the atoms' spin on one Nb, its nearest Nb (at first 1.88 Å away) moves about 0.25 Å outwards. At a charge of 0, with two unpaired electrons and 66% of the atoms' spin on one Nb, its nearest Nb (at first 1.88 Å away) moves about 0.15 Å outwards.", "Where a closed shell's last filled and first empty orbitals lay close in energy and were at least partly localised, our DFT code relaxed it in r²SCAN both without spin and as a triplet. For the charge of 0, where they lay 0.83 eV apart, the triplet was then relaxed in VASP too, and there it lies 0.10 eV lower than the closed shell, and so takes its place. So the spin at 0 is unsure in r²SCAN. Our DFT code then ran DD-RSH-CAM on both spins, each held at its own structure in r²SCAN. The higher spin's energy is VASP's for the closed shell plus our DFT code's difference, and its atoms' spins are our DFT code's, by Hirshfeld's partition. In DD-RSH-CAM the triplet at 0 is 0.24 eV lower than the closed shell, and takes its place. No state with opposed spins and no net moment was sought.", "At a charge of +1, DD-RSH-CAM leaves a force of 1.5 eV/Å, net of any in the perfect cell, on an atom, so that state might gain up to some tenths of an eV by relaxing.", "No run was made at a negative charge, since the search stops where PBEsol shows no level of the defect's own for more electrons, so such a state isn't ruled out.", "Each charge's spin was chosen at a k-point that splits degenerate levels, and in PBEsol unless another came close there or a triplet was run as above, so a higher one may be the true one."]}, "run_times": {"this_property": ["Our DFT code, r²SCAN DFPT permittivity and Born charges with their ground state (60 atoms, 20 k-points, further k-points of its own for the field's response): 49 s on 16 vCPUs (AMD EPYC).", "Our DFT code, RPA@r²SCAN dielectric matrix at one q-point with its ground state (60 atoms, 2 k-points, 3,275 empty bands, 100 eV screening cutoff): 6.8 min on 16 vCPUs (AMD EPYC).", "Our DFT code, DD-RSH-CAM single point (60 atoms, 6 k-points): 8.6 min on 16 vCPUs (AMD EPYC).", "Our DFT code, DD-RSH-CAM's screened stand-in single point with band energies (60 atoms, 6 k-points, bands at 3 k-points): 11 min on 16 vCPUs (AMD EPYC).", "Our DFT code, r²SCAN single point (60 atoms, 20 k-points): 20 s on 16 vCPUs (AMD EPYC).", "Our DFT code, HSE06 single point with band energies (60 atoms, 6 k-points, bands at 3 k-points): 11 min on 16 vCPUs (AMD EPYC).", "Our DFT code, r²SCAN single point with band energies (60 atoms, 36 k-points, bands at 4 k-points): 36 s on 16 vCPUs (AMD EPYC).", "Our DFT code, r²SCAN DFPT Γ-point phonons, permittivity and Born charges with their ground state (60 atoms, 20 k-points, further k-points of its own for the field's response): 9.6 min on 16 vCPUs (AMD EPYC).", "pydefect, finite-size charge corrections, 10 runs: 2 to 3 s each on 4 vCPUs, summing to 26 s.", "Our DFT code, r²SCAN relaxation of a supercell's atoms, to compare its spins, 2 runs (119 atoms, 1 k-point): 4.2 min (3 steps) and 22 min (spin-polarised, 6 steps) on 4 vCPUs (Intel Xeon).", "Our DFT code, DD-RSH-CAM single point of a supercell, to compare its spins, 2 runs (119 atoms, 1 k-point): 21 min and 61 min (spin-polarised) on 4 vCPUs (Intel Xeon).", "Its runs, timed or not, include those on the perfect crystal, and the semilocal search for the defect's structures."]}}